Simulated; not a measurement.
{"formula": "Ca2InRuO6", "space_group": "C2/m", "property": "magnetocrystalline anisotropy and orbital moments", "method": {"name": "r²SCAN with spin–orbit coupling, in the projected form, by second variation", "program": "dft", "known_error": "On insulators with first-row d³ or high-spin d⁵ ions in our tests, it missed the measured anisotropy by up to 0.35 meV per magnetic atom. On eight of those in the DFT code, second variation missed by up to 0.13 meV, which was half of that crystal's measured value, and gave the wrong sign for one with a tiny anisotropy. r²SCAN has no unique form for spins that can tilt. On 60 random magnets with small cells, in the DFT code but with older PAW data and coarser k-meshes, the spin–orbit part in its multicollinear form, which we trust less, differed from the projected form's by a median of 21%, and had the other sign for 6. In the projected form, second variation came within 10% of self-consistent runs for 56 of the 58 of those that had both."}, "notes": ["These values belong to the calculated collinear order, which may well not be the real one, and another order would have others.", "In the calculated order, spins are opposed in half of the Ru–Ru pairs at 5.53 Å and in all at 5.59 Å. The real crystal's pattern can be another.", "With 4d and 5d ions we have set three insulators against measurements, whose sizes are uncertain by a factor of two or three. For SrRu₂O₆ and NaOsO₃ r²SCAN gave the measured easy axis, but a smaller size, by up to about five times, or fifteen with canting left out. For (NH₄)₂ReF₆, with rubidium standing in for its ammonium, it gave about twice the size that a powder's susceptibility suggests, and the other sign.", "The anisotropy is for 0 K, and includes the dipolar energy. We haven't tested the orbital moments against measurements.", "An element's sites are numbered as they come in the structure.", "The remaining notes are on the crystal's structure and ground state.", "r²SCAN can choose the wrong magnetic order, or give one to a crystal that really has none."], "caution": "The crystal's structure or ground state is in some doubt; see the notes after the results.", "values": {"anisotropy_constant_MJ_per_m3": 0.1, "anisotropy_energy_meV_per_magnetic_atom": 0.078, "easy_axis": "[−0.02 1 0.14]", "hard_axis": "[−0.61 −0.28 1]", "direction_is_clear_of_the_known_error": false, "orbital_moments_μB": {"spins along [−0.02 1 0.14]": {"Ru": -0.019, "O1": 0.007, "O2": 0.002}, "spins along [0.58 −0.05 1]": {"Ru": -0.018, "O1": -0.002, "O2": 0.007}}}, "structure": {"cell": {"a": 9.55, "b": 5.582, "c": 5.591, "beta": 124.46}, "sites": [["Ca", "4i", 0.2475, 0, 0.725], ["In", "2a", 0, 0, 0], ["Ru", "2d", 0, 0.5, 0.5], ["O", "4i", 0.2659, 0, 0.1557], ["O", "8j", 0.0629, 0.2578, 0.3263]], "relaxed_in": "r²SCAN", "starting_structure": "a calculated one, made by putting other elements into a structure from the Materials Project or the Crystallography Open Database and relaxing it with the learned potential PET-OMat"}, "ground_state": {"method": "r²SCAN", "program": "dft", "energy_above_hull_meV_per_atom": 28, "magnetic_order": "antiferromagnetic"}, "notes_on_the_results": {"notes": ["Spin–orbit coupling is added to the collinear state by second variation. In r²SCAN the spin moments within atomic spheres are Ru ±1.59, O1 ±0.12, O2 ±0.10 μB. Without spin–orbit coupling, and on a rough k-mesh, the gap is about 1.2 eV.", "The easiest direction comes out as [−0.02 1 0.14]. Spins along [0.58 −0.05 1] cost 0.078 meV per magnetic atom more, and along [−0.61 −0.28 1], the hardest, 0.171. The barrier between the first two is K = 0.102 MJ/m³, to within about 0.001 from the k-points and their smearing. In our tests on insulators semilocal functionals have missed by as much as this K, so which direction is easiest is in some doubt. The order has less symmetry than the crystal, and this is for the domain whose spins are reversed by the shortest step along [1 −1 0] and kept by that along [110].", "In meV per magnetic atom, the energy along [0.58 −0.05 1] less that along [−0.02 1 0.14] is made of +0.087 from spin–orbit coupling in second variation and −0.009 from the dipolar fields between the atoms (without a sample's shape). Half the change in each element's spin–orbit energy is Ca −0.001, In −0.011, Ru +0.077, O +0.010. That splits what two elements cause together equally between them, and would add up to the first part if second order were exact.", "Orbital moments are means over a site's atoms, projected on orthogonalised (Löwdin) atomic orbitals, in second variation, and positive where parallel to the atom's spin.", "The dipolar part is summed over the spin density of the run without spin–orbit coupling. It leaves out each atom's field on itself, taking an atom to be all the points that lie nearest to it. With touching spheres as the atoms, it would be −0.008 meV per magnetic atom, in place of −0.009.", "In its projected form, r²SCAN sees the spin density only along the direction that is being tested, so a tilt of the spins away from that direction has no exchange field.", "The finest k-mesh has 256 points, with a smearing of 0.05 eV. The directions are compared by their free energies at that smearing. The PAW data and the cutoff, of 594 eV, are the defaults of the DFT code.", "The remaining notes are on the crystal's structure and ground state.", "Without a U, the gap in r²SCAN of a compound with moments on an open d shell can be several times too narrow.", "The ground state leaves out spin–orbit coupling, which is strong on Ru, and can change or remove the moments, and with them the order and any gap."]}, "run_times": {"this_property": ["r²SCAN single point (20 atoms, 32 k-points, spin-polarised): 25 s on 4 vCPUs (Intel Xeon).", "NumPy and SciPy, dipolar sum over the spin density: 11 s on 4 vCPUs (Intel Xeon).", "r²SCAN single point with force-theorem magnetic anisotropy, continued from the converged state, 2 runs (20 atoms, 32 k-points, spin-polarised): 78 s and 5.2 min (256-point k-mesh for the non-self-consistent bands) on 4 vCPUs (Intel Xeon).", "Together these used 28 vCPU-minutes."]}}